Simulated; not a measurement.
{"formula": "Au5In3", "space_group": "Cmcm", "property": "electric field gradients and quadrupole couplings", "method": {"name": "r²SCAN", "program": "dft", "known_error": "These runs use's own PAW data, which differ from the ground state's."}, "notes": ["The gradients are for atoms at rest. Vzz is the tensor's principal value of largest size. A coupling is the size of eQVzz/h, for the isotope's tabulated quadrupole moment Q (Stone, IAEA, INDC(NDS)-0833, 2021). A site's number counts its element's sites in the structure's order.", "Spin–orbit coupling is left out, which can move the gradients at and beside Au and In. In our tests it moved some heavy elements' by next to nothing, and Bi's in Bi₂Se₃ by over half."], "caution": "Some of these results are doubtful; see the notes after them.", "values": {"sites": {"Au1": {"Vzz_1e21_V_per_m2": 11.2, "asymmetry": 0.06, "Vzz_axis": "along c", "isotope": "197Au", "quadrupole_coupling_size_MHz": 149, "highest_NQR_line_MHz": 74.3}, "Au2": {"Vzz_1e21_V_per_m2": -7.89, "asymmetry": 0.28, "Vzz_axis": "towards a neighbouring Au", "isotope": "197Au", "quadrupole_coupling_size_MHz": 104, "highest_NQR_line_MHz": 52.9}, "Au3": {"Vzz_1e21_V_per_m2": -15.8, "asymmetry": 0.46, "Vzz_axis": "towards a neighbouring Au", "isotope": "197Au", "quadrupole_coupling_size_MHz": 208, "highest_NQR_line_MHz": 108}, "In1": {"Vzz_1e21_V_per_m2": -7.49, "asymmetry": 0.04, "isotope": "115In", "quadrupole_coupling_size_MHz": 140, "highest_NQR_line_MHz": 23.3}, "In2": {"Vzz_1e21_V_per_m2": 6.64, "asymmetry": 0.36, "isotope": "115In", "quadrupole_coupling_size_MHz": 124, "highest_NQR_line_MHz": 20.4}}}, "structure": {"cell": {"a": 8.154, "b": 7.56, "c": 10.591}, "sites": [["Au", "4c", 0, 0.0867, 0.25], ["Au", "8f", 0, 0.3097, 0.0222], ["Au", "8g", 0.1923, 0.4045, 0.25], ["In", "4c", 0, 0.7173, 0.25], ["In", "8e", 0.1957, 0, 0]], "relaxed_in": "r²SCAN", "starting_structure": "a calculated one from the Alexandria database"}, "ground_state": {"method": "r²SCAN", "program": "dft", "energy_above_hull_meV_per_atom": 32, "magnetic_order": "none"}, "notes_on_the_results": {"notes": ["At Au1, a coarser mesh of k-points changes the gradient by 6%.", "At Au2, a coarser mesh of k-points changes the gradient by 11%.", "By Löwdin's projections in the DFT code, Au1's d orbitals hold 9.72 electrons, and dxy + dx²−y² − (dxz + dyz)/2 − dz² is −0.02, with z along the axis of Vzz; Au2's d orbitals hold 9.67 electrons, and dxy + dx²−y² − (dxz + dyz)/2 − dz² is +0.02, with z along the axis of Vzz; Au3's d orbitals hold 9.70 electrons, and dxy + dx²−y² − (dxz + dyz)/2 − dz² is −0.01, with z along the axis of Vzz. These counts move charge from anions to cations, so they compare only between sites with like neighbours, and to about 0.03 electron. A positive imbalance makes Vzz more positive, but uneven p orbitals, which aren't counted, often outweigh it.", "The gradient at Au1, Au2 and Au3 is less sure than the known error says. Those of linear gold(I) were 11 to 38% too small, and those of square-planar gold(III) up to 1.9 mm/s off, most of all where the measured one is near zero.", "At In1 and In2, a coarser mesh of k-points may change the gradient by up to a quarter, or by 0.04 × 10²¹ V/m² where it is small."]}, "run_times": {"this_property": ["r²SCAN single point with electric field gradients (16 atoms, 576 k-points): 2.6 min on 4 vCPUs (Intel Xeon).", "r²SCAN single point with electric field gradients on a coarser k-mesh as a check (16 atoms, 288 k-points): 78 s on 4 vCPUs (Intel Xeon).", "r²SCAN single point (16 atoms, 288 k-points): 43 s on 16 vCPUs (Intel Xeon).", "Together these used 27 vCPU-minutes."]}}